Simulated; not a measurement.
{"step": "CH3OH* + Cl* → CH3O* + HCl*", "face": "Rh(100)", "about": "Part of a network of reactions for the thermal atomic layer deposition of Rh on itself. The slab was cut from the crystal at rev-vdW-DF2's lattice (a = 3.811 Å), and is 7.6 Å thick, with its lowest 60% of atoms held. In rev-vdW-DF2 its surface energy is 14% above that of the lowest face that was tried, (111). In rev-vdW-DF2's tests of this slab with Cl, CO and an adatom, a finer k-mesh than the energies' moved an energy of adsorption by up to 0.01 eV (0.6%), a wider cell (where the site was the same) by 0.007 eV (0.4%), and more held layers by 0.02 eV (1.1%), where the percentages are of those energies' mean size.", "method": "Plane-wave PAW DFT in our DFT code. rev-vdW-DF2 made the structures and vibrations, from starts that learned potentials proposed, and r²SCAN+rVV10, optB88-vdW and RPBE are single points on those structures. optB88-vdW is close kin to rev-vdW-DF2, so their agreement shows little, and RPBE has no dispersion, so it binds large fragments too weakly. A star marks what is adsorbed. Each fragment is alone in its cell on a clean face, where a film that grows is crowded and rough. Energies are electronic, with no zero-point energy unless they say so. The slab is Rh80, with its lowest 48 atoms held, in a cell of 1.16 nm² by 25 Å, with a dipole correction. Its k-mesh is 2×2 shifted for structures and 3×3 for energies, which are extrapolated from a Gaussian smearing of 0.2 eV. Each energy had a search for lower electronic states. rev-vdW-DF2's also tested for a magnet, and the other methods have spin only where it found one. Wavenumbers are with the slab held still, so by the reduced mass the stretch of a bond to one of its atoms is too low, by up to about half where that atom is much the lighter. Reactants and products are each at their lowest found, and apart, from runs that aren't among those timed here. Atoms count as bonded within 1.22 times the sum of their covalent radii plus 0.1 Å, and hollows of different stacking aren't told apart.", "search": "The learned potential PET-MAD began 36 scans and 80 guesses with the bonds half made, and refined the lowest. DFT tried 1 of the lowest paths, and a lower one may exist. Moves between sites and conformers are taken to be faster than the step. One calculator jumped between all these structures, which is the likely cause of any warning on its trajectory's energy.", "known_errors": ["Against 15 barriers of small molecules on Ru, Rh, Ir and NiAl, derived from measurements (three are those of functionals that match molecular beams, one of them RPBE), the mean absolute error was 0.41 eV (46% of the mean size) in rev-vdW-DF2, 0.50 (55%) in r²SCAN+rVV10, 0.35 (39%) in optB88-vdW and 0.16 (18%) in RPBE. On average rev-vdW-DF2 put the 7 from the gas 0.56 eV (77%) too low, the 5 splittings on the surface 0.29 eV (31%) too low and the 3 recombinations 0.28 eV (22%) too high. In rev-vdW-DF2, 29 differences between them of over 0.2 eV (0.87 on average) were 58% off, and 86% had the right sign. So rev-vdW-DF2 missed our pass mark (0.2 eV and 25%, with differences under 50% off and 85% right in sign). RPBE met it. Trends between faces are barely tested. No measured case had a halogen, a precursor or a large ligand, or was on Mo or a silicide.", "A random 162 steps were searched again on PET-MAD alone, about three times as hard and from another seed. In rev-vdW-DF2 its top was over 0.1 eV lower (about 14% of a typical barrier) in 24, and that much higher in 11. Only 10 of the lower ones were converged saddles that lead to the products, and those were at most 0.5 eV lower.", "As a test of the program alone, VASP made r²SCAN+rVV10 single points on the same structures for 1099 steps of smaller fragments without spin. Its barriers differed from our DFT code's by a mean 0.004 eV (0.6% of their mean size), and by at most 0.03."], "outcome": "On the lowest proposed path DFT couldn't converge this step's saddle, so the barrier is only an estimate, which may be too high or too low. The top is no stationary point: DFT relaxed it with its reacting coordinates held where PET-MAD's path was highest, and with springs on any other bond within the adsorbate that was about to part. Its distances from the slab were held too, as a first relaxation slid away from that point or was otherwise unsound. ", "in_rev-vdW-DF2": {"apart": {"CH3OH*": "O to 1 Rh", "Cl*": "Cl to 4 Rh", "CH3O*": "O to 2 Rh"}, "at_the_top": {"bonds_to_the_slab_Å": {"O5–Rh(s)": [2.04, 2.05]}, "own_bonds_Å": {"C1–H2": 1.1, "C1–H3": 1.11, "C1–H4": 1.1, "C1–O5": 1.42, "H6–Cl7": 1.33}, "bader_charge_e": -0.47, "bader_charges_e": {"C1": 0.47, "H2": 0.04, "H3": 0.01, "H4": 0.04, "O5": -0.94, "H6": 0.24, "Cl7": -0.32}, "work_function_eV": {"clean": 5.37, "with_it": 5.33}, "d_band_centre_of_the_bonded_atoms_when_clean_eV": -1.69, "largest_move_of_a_slab_atom_Å": 0.1, "wavenumbers_cm-1": "140i 23i 6i 30 64 89 122 154 222 361 372 985 1098 1123 1391 1396 1413 2314 2802 2949 2995", "structure_Å": "C1 0.00 0.00 2.65; H2 0.18 -0.90 3.26; H3 -1.05 -0.01 2.29; H4 0.17 0.90 3.26; O5 0.92 0.01 1.56; H6 3.47 -0.61 2.13; Cl7 3.68 -0.90 3.41; Rh(s) 0.78 -1.40 0.08; Rh(s) 0.78 1.41 0.08"}}, "notes": ["HCl* has no energy, as it relaxed to Cl* + H*."], "doubts": ["Some of these results are doubtful; see the notes after them."], "notes_on_the_results": {"doubts": ["No minimum was found for HCl on this face, so the barrier leaves out the products. With HCl as a gas they lie 1.71 eV above the reactants in rev-vdW-DF2, and 0.29 eV above this top, so freeing it takes at least that much more."]}, "run_times": ["a search for a fragment's poses with the learned potential PET-MAD (86 atoms): 307 s on 16 vCPUs (Intel Xeon).", "a search for a step's saddles with the learned potential PET-MAD (87 atoms): 3,174 s on 16 vCPUs (Intel Xeon).", "rev-vdW-DF2 search for a saddle and its ends in our DFT code, with the learned potential PET-MAD choosing the steps (87 atoms): 837 s on 16 vCPUs (AMD EPYC).", "rev-vdW-DF2 relaxation of a slab in our DFT code (80 atoms): 67 s on 16 vCPUs (Intel Xeon).", "rev-vdW-DF2 single point on a slab in our DFT code, with a search for lower electronic states, 3 runs (80 to 87 atoms): 36 to 839 s each on 16 vCPUs (AMD EPYC, Intel Xeon).", "r²SCAN+rVV10 single point on a slab in our DFT code, with a search for lower electronic states, 2 runs (80 to 87 atoms): 157 to 184 s each on 16 vCPUs (AMD EPYC).", "optB88-vdW single point on a slab in our DFT code, with a search for lower electronic states, 2 runs (80 to 87 atoms): 95 to 129 s each on 16 vCPUs (AMD EPYC, Intel Xeon).", "RPBE single point on a slab in our DFT code, with a search for lower electronic states, 2 runs (80 to 87 atoms): 153 to 186 s each on 16 vCPUs (Intel Xeon).", "rev-vdW-DF2 relaxation of a held top in our DFT code, with the learned potential PET-MAD choosing the steps (87 atoms): 422 s on 16 vCPUs (Intel Xeon).", "rev-vdW-DF2 force constants of an adsorbate by finite differences in our DFT code, 2 runs (87 atoms): 513 to 576 s each on 16 vCPUs (Intel Xeon)."]}